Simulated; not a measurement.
{"formula": "Sr2TaN3", "space_group": "C2/c", "property": "point defect", "of": {"defect": "Ti on Ta's site"}, "method": {"name": "HSE06 supercell at one k-point, with the atoms held where r²SCAN left them after a search in PBEsol, and corrected for its size", "program": "VASP 6.6.1, with our DFT code for the band gap and the permittivities, and pydefect 0.10.1 for the correction", "known_error": "Only two deep acceptors' levels were checked, which were 0.06 and 0.13 eV deeper than measured."}, "notes": ["Charges from +3 to −1 were calculated, in a supercell of 72 atoms whose images lie 10.6 Å apart. There, at one mean-value k-point, away from Γ, VASP relaxed 17 defect structures with PBEsol, and then, with r²SCAN, the best at each charge that the defect held. A relaxation stops, often at its first step in the second functional, once it is predicted to gain under 4 meV more in the first or 8 meV in the second, and that gain is counted. One that runs out of steps may have up to 50 meV left. The size correction (after Kumagai and Oba) uses a static permittivity of 12.4 to 15.8 by axis.", "VASP then ran HSE06 on six of the defect's structures and on the perfect cell, with the atoms held. Those are the states that were stable in r²SCAN or might become so, with any other spin that lay lowest in PBEsol but that neither of the two could hold, and the hybrid hasn't tested any other charge. The valence-band top is the perfect cell's highest level, moved by r²SCAN's step from its k-point to the true top, and the gap of 3.5 eV is HSE06's by our DFT code. These values leave out spin–orbit coupling, which hardly changes the ground state's gap.", "Where Ti has a partly filled d or f shell, its levels are less sure, since its structures and spins come from semilocal functionals, and a hybrid too can misplace such a shell.", "This Ti has no valence electron left to give once the defect's charge is −1, so at +3 the further holes are on the host's atoms. Only the nearest neighbours are listed, so longer bonds may be left out.", "The remaining notes are on the crystal's structure and ground state.", "The gap in r²SCAN is typically 20 to 30% too narrow, by our tests."], "caution": "Some of these results are doubtful; see the notes after them.", "values": {"host_band_gap_eV": 3.51, "stable_charges": null, "transition_levels": [{"charges": "+3/+2", "above_valence_band_eV": 0.43, "below_conduction_band_eV": 3.08}, {"charges": "+2/-1", "above_valence_band_eV": null, "below_conduction_band_eV": null}]}, "structure": {"cell": {"a": 6.014, "b": 11.276, "c": 12.593, "beta": 92.23}, "sites": [["Sr", "8f", 0.2309, 0.116, 0.4234], ["Sr", "8f", 0.2445, 0.2013, 0.8594], ["Ta", "8f", 0.2347, 0.4982, 0.3364], ["N", "4e", 0, 0.5822, 0.25], ["N", "4e", 0, 0.9999, 0.25], ["N", "8f", 0.1714, 0.3373, 0.3745], ["N", "8f", 0.2117, 0.0934, 0.0411]], "relaxed_in": "r²SCAN", "starting_structure": "a measured one from the Crystallography Open Database"}, "ground_state": {"method": "r²SCAN", "program": "our DFT code", "energy_above_hull_meV_per_atom": 0, "magnetic_order": "none"}, "notes_on_the_results": {"notes": ["The study in r²SCAN has these doubts. The closed shell at a charge of +1 came out unstable beside a stable open one, from whose structure it wasn't started. So a lower form or spin of it may have been missed, and its energy and levels aren't settled. The hybrid ran only on its structures, so a level beside a charge of +1 isn't settled here either.", "As the Fermi level rises through the gap, the defect's charge seems to go from +3 to +2, then −1. (+3/+2) lies 0.43 eV above the valence-band top and 3.08 eV below the conduction-band bottom. (+2/−1) isn't settled, and came out 0.76 eV above the valence-band top and 2.75 eV below the conduction-band bottom. It takes more than one electron at once (negative U), and there the charge +1 lies 0.96 eV higher and 0 lies 0.09 eV higher.", "Counting from the valence-band top, the study from r²SCAN's energies, in the same gap, has (+3/+2) at 0.36 eV; (+2/0) at 0.61 eV; (0/−1) at 0.75 eV. Not all of that study's levels are settled.", "At a charge of −1, it has 4 N at 1.87 to 1.99 Å, where Ta had 4 N at 1.90 to 1.99 Å. At a charge of +2, with one unpaired electron and 83% of the atoms' spin on two N, it has 5 N at 1.94 to 2.11 Å, where Ta had 4 N at 1.90 to 1.99 Å, and lies 0.4 Å off the site, and 2 N atoms have moved 1.8 to 2.3 Å off their sites, and two N have formed a bond of 1.33 Å. At a charge of +3, it has 5 N at 1.89 to 2.05 Å, where Ta had 4 N at 1.90 to 1.99 Å, and lies 0.6 Å off the site, and 2 N atoms have moved 1.1 to 1.4 Å off their sites, and two N have formed a bond of 1.28 Å.", "At a charge of +3, HSE06 leaves a force of 1.9 eV/Å, net of any in the perfect cell, on an atom, so that state might gain up to some tenths of an eV by relaxing.", "HSE06 often makes so wide a gap too narrow, by a few tenths of an eV or, in the widest, by over 2 eV, so levels may lie further from one edge or both than is given, and one just inside the true gap may be missed.", "The remaining notes are on the crystal's structure and ground state.", "An estimate puts this formula's other structure higher. It rests on a stored DFT result in our DFT code's r²SCAN+rVV10, shifted by a fit to the scale of our DFT code's r²SCAN. Only the shift depends on a structure that a learned potential relaxed."]}, "run_times": {"this_property": ["Our DFT code, r²SCAN single point (24 atoms, 24 k-points): 18 s on 4 vCPUs (AMD EPYC).", "Our DFT code, HSE06 single point with band energies (24 atoms, 24 k-points, bands at 6 k-points): 3.8 min on 16 vCPUs (AMD EPYC).", "Our DFT code, r²SCAN single point with band energies (24 atoms, 50 k-points, bands at 4 k-points): 10 s on 16 vCPUs (AMD EPYC).", "Our DFT code, r²SCAN DFPT Γ-point phonons, permittivity and Born charges with their ground state (24 atoms, 40 k-points, further k-points of its own for the field's response): 67 s on 16 vCPUs (AMD EPYC).", "pydefect, finite-size charge corrections, 28 runs: 2 to 5 s each on 4 vCPUs, summing to 72 s.", "Its runs, timed or not, include those on the perfect crystal, and the semilocal search for the defect's structures."]}}